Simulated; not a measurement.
{"property": "XPS core-level shifts at a defect", "host": "zinc-blende CdTe", "formula": "CdTe", "space_group": "F-43m", "defect": "As on a site of Te next to Cl on a site of Te", "symbol": "As_Te–Cl_Te(0)", "charge": 0, "series": ["Core-level shifts of Cl in zinc-blende CdTe", "Core-level shifts of As in zinc-blende CdTe", "Core-level shifts of the host's atoms around a guest on a site of Te next to Cl on a site of Te in zinc-blende CdTe"], "method": "Every value is calculated by DFT, and not measured, in the plane-wave PAW program VASP 6.6.1. The cell has 216 sites, on a lattice from r²SCAN in our DFT code, with one mean-value k-point, a cutoff of 320 eV and the PAW files As_GW, Cd, Cl_GW and Te_GW. The start is the lowest state of this charge in an earlier search of many sites, shapes and spins, in r²SCAN and HSE06. Its relaxation is in the meta-GGA r²SCAN, as a closed shell. That state's bonds, charges and core levels are used to choose at most three atoms, within 5.5 Å of the defect. On that structure, r²SCAN, the screened hybrid HSE06 and the GGA PBEsol give each one's binding energy as the difference of two total energies (ΔSCF), without and with a whole core hole. Its electron leaves the cell, the valence electrons relax, and the atoms and the other core electrons are held. The hole has no spin, and there is no spin–orbit coupling. Such an energy holds a constant of the PAW file, so only its shift is given, from a reference in the same supercell. Our own code aligns each cell with the perfect one by its far atoms' core levels, and takes out the potential of a charged defect's images, as Kumagai and Oba's point charges (Phys. Rev. B 89, 195205) in the crystal's calculated static permittivity. Bader charges are from critic2, with the smooth valence density summed in the whole density's basins, so they can differ from all-electron ones. The warm-ups start from neutral atoms' density, which in a charged cell draws a harmless warning from VASP's mixer (BRMIX).", "definitions": "A positive shift is to a higher binding energy. It's that between two peaks of one sample, with one Fermi level, in the limit of few defects. A defect that moves the Fermi level also moves all the peaks together, which isn't counted. A charged defect's own potential is counted, with no screening by free carriers or by a nearby defect of the other sign. The initial-state part is from the Kohn–Sham core level in the ground state, and the screening part is the rest, which is negative where the electrons screen the hole better than at the reference. The final state is the one that an SCF with a closed shell reached, and there are no satellites, widths or intensities. Few atoms lie beside a dilute defect, so a shift doesn't show that its peak could be seen. A small v is a vacancy.", "lab_check": "This method missed its lab check, whose mark was a mean miss of 25%. On 36 shifts of a host's atom with one or two known bonds changed, r²SCAN's mean miss was 0.63 eV, or 56% of the measured shifts' mean size (59% in HSE06 and 52% in PBEsol). Of the 34 that were measured at 0.3 eV or more, it gave 33 the right sign and 1 almost no shift, but it gave the smaller shift of Si–H in silicon the wrong sign. All are lines of O, C, Si, Ge or As, so no metal's line was checked, and none was measured at a lone defect in a bulk crystal. They are of the same bond at a surface, at an interface or in a film, where its strain, screening and charge differ. Our shift was too large in 13 of the 14 where our defect was charged (mostly O–H), and too small in 15 of the 22 where it was neutral. On 6 shifts between two forms of a guest, mostly in heavily doped or implanted samples, r²SCAN's mean miss was 2.55 eV (89%), with every sign right. Most of that miss is from two shifts in SiO₂ between forms of opposite charge, which it made about 2.5 times too large.", "known_error": "In our tests in r²SCAN, a cell about twice as large moved 35 shifts at 16 charged defects by a mean 0.02 eV (1.5% of their mean size) and at most 0.08, and 12 shifts at 6 neutral ones by a mean 0.04 eV (6%) and at most 0.15, at a deep defect in silicon. A cutoff of 600 eV with harder PAW files for the light elements moved 20 shifts by a mean 0.01 eV (0.7%). Like atoms' core levels in the perfect cells differ by up to 0.04 eV, and mostly by under 0.01, so a shift of under 0.1 eV means little. Searching 61 defects again, with three times the random moves, found a lower state at 7 of their 183 stable charges (4%).", "notes": ["This PAW file for As freezes the shallow 3d shell that holds the hole, which can put its shifts off, above all beside O or F. "], "lines": [{"line": "Cl 2p", "atom": "Cl1", "which": "the defect's own Cl", "neighbours_in_r²SCAN": "3 Cd at 2.76 to 2.80 Å", "Bader_charge_in_r²SCAN_e": -0.69, "against": "the line of Cl_Te(+1) in the same crystal", "shift_eV": {"r²SCAN": -0.25, "HSE06": -0.25, "PBEsol": -0.23}, "agreement_between_methods": "The three methods agree on the sign. They span 0.02 eV, or 8% of their mean size.", "parts_in_r²SCAN_eV": {"initial_state": -0.34, "screening": 0.09}, "alignment_and_images_included_in_r²SCAN_eV": -0.21, "reference_sites_in_r²SCAN": [{"neighbours": "4 Cd at 2.91 to 2.95 Å", "Bader_charge_e": -0.7}]}, {"line": "As 3d", "atom": "As2", "which": "the defect's own As", "neighbours_in_r²SCAN": "4 Cd at 2.54 to 2.60 Å", "Bader_charge_in_r²SCAN_e": -0.68, "against": "the line of As_Te(-1) in the same crystal", "shift_eV": {"r²SCAN": 0.37, "HSE06": 0.37, "PBEsol": 0.34}, "agreement_between_methods": "The three methods agree on the sign. They span 0.03 eV, or 8% of their mean size.", "parts_in_r²SCAN_eV": {"initial_state": 0.35, "screening": 0.02}, "alignment_and_images_included_in_r²SCAN_eV": 0.16, "reference_sites_in_r²SCAN": [{"neighbours": "4 Cd at 2.59 Å", "Bader_charge_e": -0.69}]}, {"line": "Cd 3d", "atom": "Cd3", "which": "the Cd whose bonds the defect changes most, or one of several such, which is on or near a site of its own, 2.5 Å from the nearest part of the defect", "neighbours_in_r²SCAN": "1 As at 2.54 Å and 2 Te at 2.82 Å", "Bader_charge_in_r²SCAN_e": 0.56, "against": "the line of Cd in the perfect crystal", "shift_eV": {"r²SCAN": 0.01, "HSE06": 0.02, "PBEsol": 0.02}, "agreement_between_methods": "The three methods agree that it's within 0.1 eV of zero. They span 0.01 eV.", "parts_in_r²SCAN_eV": {"initial_state": -0.05, "screening": 0.06}, "alignment_and_images_included_in_r²SCAN_eV": -0.04, "reference_sites_in_r²SCAN": [{"neighbours": "4 Te at 2.84 Å", "Bader_charge_e": 0.6}]}], "structure_in_r²SCAN": {"shape": "One Cl lies 0.35 Å from a 4-fold site of Te, with 3 Cd at 2.76 to 2.80 Å. One As lies on a 4-fold site of Te, with 4 Cd at 2.54 to 2.60 Å. Those two atoms are 4.98 Å apart.", "largest_force_eV_per_Å": 0.02, "triplet_above_the_closed_shell_at_this_structure_and_k_point_eV": 1.63, "nearest_and_most_shifted_atoms": {"columns": "atom, x, y and z (Å from the defect's middle), Bader charge (e), and initial-state shift (eV; As 3d, Cd 3d, Cl 2p and Te 3d) from its own site in the perfect crystal, or for one of the defect's own atoms from its reference", "rows": ["Cl1 0.079 1.761 1.761 -0.69 -0.34", "As2 -0.078 -1.761 -1.761 -0.68 +0.35", "Cd3 -1.887 -0.499 -0.500 +0.56 -0.05", "Cd4 1.356 -0.213 -3.259 +0.58 -0.30", "Cd5 1.355 -3.258 -0.213 +0.58 -0.29", "Cd6 -1.606 -3.249 -3.249 +0.57 -0.33", "Cd7 -1.731 3.238 3.235 +0.69 +0.22", "Cd8 1.581 -0.077 3.232 +0.69 +0.18", "Cd9 1.583 3.235 -0.079 +0.69 +0.18", "Te10 3.163 1.594 4.845 -0.59 +0.09", "Te11 -0.085 4.846 4.846 -0.59 +0.10", "Te12 3.163 4.845 1.595 -0.59 +0.09", "Te13 3.128 -1.699 -4.976 -0.60 -0.11", "Te14 3.127 -4.976 -1.699 -0.60 -0.11", "Te15 3.089 -1.708 1.513 -0.59 +0.01", "Te16 3.090 1.514 -1.707 -0.59 +0.01", "Te17 -0.140 -4.994 -4.994 -0.60 -0.12", "Te18 -3.362 1.539 4.791 -0.59 +0.12"]}, "references": {"As_Te(-1)": "One As lies on a 4-fold site of Te, with 4 Cd at 2.59 Å.", "Cl_Te(+1)": "One Cl lies on a 4-fold site of Te, with 4 Cd at 2.91 to 2.95 Å."}, "primitive_cell_Å": ["3.2787 -3.2787 0.0000", "-3.2787 0.0000 -3.2787", "3.2787 3.2787 0.0000"], "supercell_matrix": [[-3, -6, -3], [-3, 0, 3], [-3, 0, -3]], "nearest_image_Å": 19.7}, "run_times": ["r²SCAN relaxation in VASP, with core levels and a triplet's single point, 3 runs (216 atoms): 1,800 to 3,425 s each on 16 vCPUs (AMD EPYC).", "r²SCAN relaxation of the perfect cell in VASP, with core levels (216 atoms): 1,719 s on 16 vCPUs (AMD EPYC).", "r²SCAN single point in VASP, and its Bader charges in critic2, 4 runs (216 atoms): 1,283 to 2,111 s each on 16 vCPUs (AMD EPYC).", "r²SCAN single points without a core hole and with each, in VASP, from a semilocal warm-up, 5 runs (216 atoms): 1,744 to 4,147 s each on 16 vCPUs (AMD EPYC, Intel Xeon).", "HSE06 single point without a core hole, in VASP, from a semilocal warm-up, 4 runs (216 atoms): 5,432 to 8,183 s each on 16 vCPUs (AMD EPYC, Intel Xeon).", "HSE06 single point with a core hole, in VASP, from a semilocal warm-up, 7 runs (216 atoms): 4,794 to 8,454 s each on 16 vCPUs (AMD EPYC, Intel Xeon).", "PBEsol single points without a core hole and with each, in VASP, from a semilocal warm-up, 5 runs (216 atoms): 1,203 to 2,145 s each on 16 vCPUs (AMD EPYC, Intel Xeon).", "PBEsol single point without a core hole, in VASP, from a semilocal warm-up (216 atoms): 646 s on 16 vCPUs (Intel Xeon)."]}